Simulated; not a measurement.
{"formula": "Ge", "crystal": "Ge", "space_group": "Fd-3m", "property": "how much a point defect lowers the lattice thermal conductivity", "of": {"defect": "Cu between the atoms", "charge": 1, "unpaired_electrons": 0, "masses_amu": {"Cu": 63.5}, "1e20_per_cm3_as_percent_of_the_atoms": 0.23}, "series": ["Defects between the atoms in Ge, at a charge of +1, as scatterers of heat", "Cu between the atoms in Ge, at each charge, as a scatterer of heat", "Cu between the atoms in different crystals, at a charge of +1, as a scatterer of heat"], "method": {"programs": "VASP 6.6.1 for the forces, phono3py 4.13 for three-phonon scattering and the Boltzmann equation, FourPhonon 1.3 for four-phonon scattering, and our own scripts for the sum over the three lowest branches, isotope scattering (by Tamura's formula), relaxations, force constants and T-matrix", "steps": ["The defect's spin and starting structure were taken from a separate search of ours in VASP, among several structures. By that search's energies in r²SCAN, set against HSE06's band edges, this is its stable charge for Fermi levels from 0 to 0.76 eV above the valence-band top, in a gap of 0.76 eV.", "It was relaxed in r²SCAN in supercells of 64 and 216 sites, and from r²SCAN's structure in HSE06 and in PBEsol in 64, each at that method's own lattice constants, in a uniform background charge. Since one k-point can distort a defect in the small supercell, r²SCAN relaxed it there with 4 symmetric ones, and the force that one alone then leaves was taken out of the other two methods' first relaxations. Its distances and stretching constants are given for the large supercell in r²SCAN, and for the small one in the other two.", "In each of those, force constants were calculated for the guest and its first neighbours, and for any far-moved or spin-bearing atoms and their neighbours, by moves of ±0.02 Å, with symmetry used for equivalent atoms. In r²SCAN's small supercell that was done for the nearest 15 atoms, out to about the second neighbours, and every method takes the outer ones' part from there. HSE06 and PBEsol take the change from the small supercell to the large one from r²SCAN. Further out, to about 11 Å, the change in the force constants comes from the defect's strain and the pure crystal's third-order constants.", "Each phonon's rate of scattering is the T-matrix's, which holds to all orders for one defect in an endless crystal (after Mingo and others, 2010). It's averaged over the defect's orientations, multiplied by the concentration, and added to the phonon's other rates. A rate that is given for a frequency is a weighted mean over the phonons within about 12% of it, each scaled to it as the fourth power (or within about 20% and as the square, for the pure crystal's). So near a sharp resonance it can be far from the rate at that very frequency. Mass and bonds interfere, so their separate parts don't add up to the whole. A resonance here is a frequency at which one scattering channel's phase shift rises through an odd multiple of π/2, where that channel scatters as strongly as it can. It may be sharp or very broad, and is counted only if the shift goes on by at least 0.1π before it falls back. The shifts are found with the crystal's spectrum smoothed over about 0.2% of its highest frequency, so a resonance that needs a sharper feature of that spectrum, such as a flat band's edge, isn't counted. In 200 tests on coarser grids of frequencies and wavevectors, 96% gave the same result within 3%. In the others the lowest resonance moved by up to 60%, or was found on only one grid.", "The pure crystal was relaxed in each method, at 0 K and with no thermal expansion. HSE06's was relaxed in r²SCAN with the hybrid's change in the forces and stress added, as found in a supercell of 64 atoms.", "Its harmonic force constants come from moving each atom by ±0.02 Å, in r²SCAN in a supercell of 216 atoms. HSE06's and PBEsol's are those, plus the method's own difference from r²SCAN in 64 atoms. Each supercell has one k-point, away from Γ, and a cutoff of 420 eV. The host's Ge has its d shell in the PAW core.", "Its third- and fourth-order constants were fitted to the forces in small, randomly shaken supercells, in r²SCAN and in PBEsol. HSE06 has no fit of its own. It takes r²SCAN's, with the third order multiplied by 1.01, the ratio of the two methods' cubic forces in one shaken supercell.", "The conductivity is the lattice's alone, with three-phonon, four-phonon and natural isotope scattering, and is a mean over directions unless one is named. Relaxation times were summed over a mesh of 29,791 wavevectors, except in the three lowest branches, which our own script summed over 6,000 distinct ones that crowd towards Γ. There the three- and four-phonon rates are interpolated, with the three-phonon ones near Γ calculated on meshes two and four times as fine. For longer waves than were calculated, both are taken to fall as the square of the frequency. What the full solution of the Boltzmann equation adds to the relaxation times' result was taken from a mesh of 9,261 wavevectors, and the tunnelling between branches was added."], "known_error": "This method missed our pass mark against measurements at 300 K. For 11 impurities that give few free carriers, r²SCAN's added thermal resistivity is typically off by a factor of 1.6, either way, where the mark was 1.5. The worst three are off by 2.5 to 3, and the conductivity itself typically by 22%. Of 21 pairs of their samples that differ clearly, 15 are in the right order. A twelfth impurity gave no result. No interstitial is in that check. It's much worse for dopants that give free carriers. For five in Si, 3C-SiC and GaN, the measured added resistivity is typically four times r²SCAN's, and can be far more, probably because the carriers' own scattering is left out. So these values aren't those of a crystal with that many free carriers. The change in the force constants is cut off beyond the nearest atoms, in every method alike. Against r²SCAN's own forces for a frozen sound wave, on ten dopants, that put the bonds' part of the scattering off by about 10% in the middle of the acoustic band, and by a typical factor of 1.5 (2.7 at worst) at the lowest frequencies tested, either way. Against published calculations of 12 defects, r²SCAN's added resistivity is within 40% for nine. For three shallow dopants it's about two to four times smaller than theirs, which we haven't explained."}, "results": {"r²SCAN": {"mean_conductivity_at_300_K_without_free_carriers_W_per_m_K": {"pure": 57.9, "1e17 per cm³": 57.9, "1e18 per cm³": 57.4, "1e19 per cm³": 54.7, "1e20 per cm³": 41.5, "1e21 per cm³": 19.8}, "defects_per_cm3_that_lower_it_by": {"a tenth": 2.1e+19, "half": 3.6e+20}, "with_1e20_defects_per_cm3": {"fall_at_300_K_percent": 28, "added_thermal_resistivity_at_300_K_m_K_per_kW": 6.8, "conductivity_at_300_K_with_part_of_the_scattering_W_per_m_K": {"the change of the bonds alone, as if the guest had no mass": 44.7}, "other_conductivities_W_per_m_K": {"at 200 K": {"pure": 90.7, "with_defects": 59.4}, "at 400 K": {"pure": 42.4, "with_defects": 32.2}, "at 600 K": {"pure": 27.0, "with_defects": 22.1}, "with boundaries that limit free paths to 20 nm, at 300 K": {"pure": 8.64, "with_defects": 7.15}, "with boundaries that limit free paths to 100 nm, at 300 K": {"pure": 19.9, "with_defects": 14.4}, "with boundaries that limit free paths to 1000 nm, at 300 K": {"pure": 37.5, "with_defects": 25.4}}, "below_which_half_of_the_heat_is_carried_by_relaxation_times_at_300_K": {"frequency_THz": {"pure": 1.7}, "free_path_nm": {"pure": 270}}, "mean_scattering_rates_of_phonons_at_300_K_per_ns": {"0.5 THz": {"by_the_defects": 0.015, "by_their_bonds_alone": 0.0052, "in_the_pure_crystal": 0.72}, "1 THz": {"by_the_defects": 20, "by_their_bonds_alone": 0.1, "in_the_pure_crystal": 3.2}, "1.5 THz": {"by_the_defects": 2.5, "by_their_bonds_alone": 1.0, "in_the_pure_crystal": 8.7}, "2 THz": {"by_the_defects": 27, "by_their_bonds_alone": 20, "in_the_pure_crystal": 21}, "3 THz": {"by_the_defects": 47, "by_their_bonds_alone": 36, "in_the_pure_crystal": 58}, "4 THz": {"by_the_defects": 26, "by_their_bonds_alone": 26, "in_the_pure_crystal": 55}}}, "lowest_resonance": {"frequency_THz": 1.0}, "the_guest's_neighbours": [{"to": "6 Ge", "distance_Å": 2.46, "stretching_constant_eV_per_Å2": 3.3}], "principal_stiffnesses_against_moving_that_atom_alone_eV_per_Å2": {"Cu": [0.6, 6.4, 6.4]}}, "HSE06": {"no_result": "Relaxed in HSE06 with one k-point, an atom moved 1.26 Å from its place in r²SCAN. But with the effect of 4 symmetric k-points added, as found in r²SCAN, the structure that it reached lies only 0.016 eV below its unrelaxed start. So that move may well be false, and no values are given."}, "PBEsol": {"mean_conductivity_at_300_K_without_free_carriers_W_per_m_K": {"pure": 48.4, "1e17 per cm³": 48.4, "1e18 per cm³": 48.2, "1e19 per cm³": 46.1, "1e20 per cm³": 35.6, "1e21 per cm³": 17.6}, "defects_per_cm3_that_lower_it_by": {"a tenth": 2.4e+19, "half": 4.2e+20}, "with_1e20_defects_per_cm3": {"fall_at_300_K_percent": 26, "added_thermal_resistivity_at_300_K_m_K_per_kW": 7.4, "conductivity_at_300_K_with_part_of_the_scattering_W_per_m_K": {"the change of the bonds alone, as if the guest had no mass": 36.7}, "other_conductivities_W_per_m_K": {"at 200 K": {"pure": 77.1, "with_defects": 51.9}, "at 400 K": {"pure": 35.0, "with_defects": 27.3}, "at 600 K": {"pure": 21.8, "with_defects": 18.2}, "with boundaries that limit free paths to 20 nm, at 300 K": {"pure": 7.3, "with_defects": 6.08}, "with boundaries that limit free paths to 100 nm, at 300 K": {"pure": 16.0, "with_defects": 11.8}, "with boundaries that limit free paths to 1000 nm, at 300 K": {"pure": 30.3, "with_defects": 21.1}}, "below_which_half_of_the_heat_is_carried_by_relaxation_times_at_300_K": {"frequency_THz": {"pure": 1.4}, "free_path_nm": {"pure": 370}}, "mean_scattering_rates_of_phonons_at_300_K_per_ns": {"0.5 THz": {"by_the_defects": 0.027, "by_their_bonds_alone": 0.0067, "in_the_pure_crystal": 0.77}, "1 THz": {"by_the_defects": 0.39, "by_their_bonds_alone": 0.17, "in_the_pure_crystal": 3.5}, "1.5 THz": {"by_the_defects": 6.9, "by_their_bonds_alone": 17, "in_the_pure_crystal": 12}, "2 THz": {"by_the_defects": 36, "by_their_bonds_alone": 35, "in_the_pure_crystal": 34}, "3 THz": {"by_the_defects": 50, "by_their_bonds_alone": 43, "in_the_pure_crystal": 80}, "4 THz": {"by_the_defects": 13, "by_their_bonds_alone": 53, "in_the_pure_crystal": 99}}}, "lowest_resonance": {"frequency_THz": 0.64}, "the_guest's_neighbours": [{"to": "6 Ge", "distance_Å": 2.46, "stretching_constant_eV_per_Å2": 3.2}], "principal_stiffnesses_against_moving_that_atom_alone_eV_per_Å2": {"Cu": [0.4, 6.3, 6.3]}}}, "agreement": "At 300 K, 1e20 of these defects per cm³ lower the mean conductivity by 28% in r²SCAN and 26% in PBEsol. So the methods agree closely on the added resistivity, whose largest value is 1.09 times the smallest. The lowest resonance is at 1.0 THz in r²SCAN and 0.64 THz in PBEsol.", "structure": {"host": {"cell_in_Å": {"r²SCAN": {"a": 5.68}, "HSE06": {"a": 5.675}, "PBEsol": {"a": 5.701}}, "sites_in_r²SCAN": [["Ge", "8a", 0.125, 0.125, 0.125]], "origin_choice": 2, "starting_structure": "a measured one from the Crystallography Open Database"}, "the_guest's_place_in_r²SCAN_as_fractions_of_the_cell": [0.5, 0.25, 0.25], "nearby_atoms_in_r²SCAN_in_Å_from_the_guest_with_x_along_a_and_y_in_the_plane_of_a_and_b": [["Cu", 0.0, 0.0, 0.0], ["Ge", 0.74, -0.74, 2.22], ["Ge", 0.74, 2.22, -0.74], ["Ge", 2.22, 0.74, 0.74], ["Ge", -2.22, -0.74, -0.74], ["Ge", -0.74, -2.22, 0.74], ["Ge", -0.74, 0.74, -2.22], ["Ge", -2.12, 2.12, 2.12], ["Ge", 2.12, -2.12, -2.12], ["Ge", 3.58, -0.72, -0.72], ["Ge", 0.72, -3.58, -0.72], ["Ge", 0.72, -0.72, -3.58], ["Ge", -0.72, 0.72, 3.58], ["Ge", -0.72, 3.58, 0.72], ["Ge", -3.58, 0.72, 0.72]]}, "notes": {"on all the methods": ["These values are for this defect alone, spread at random, with no clusters or precipitates. The higher concentrations may be far more than the crystal can dissolve.", "A charged defect comes with free carriers or with other defects that balance its charge, and their own scattering is left out, as is any heat that carriers conduct. For a shallow dopant, the free carriers can scatter more than the dopant does.", "Spin–orbit coupling is left out.", "In r²SCAN, the added resistivity at 1e20 per cm³ changes by 1.9% without the finest mesh of wavevectors, by relaxation times, and by 1.5% if the second neighbours' own force constants come from the strain alone.", "The pure crystal's band gap closes, or nearly so, at Γ in PBEsol. The supercells' k-points avoid Γ, and have a gap.", "The pure crystal's own force constants and scattering rates were calculated once beforehand, in 178 core-hours, which the runs below leave out.", "VASP prints its BRMIX warning once in a charged cell's first, rough run, since that starts from neutral atoms' density. That one is harmless."], "on r²SCAN": ["The guest is held so loosely that it would move by 0.29 Å (root mean square) along its softest direction at 300 K, against 0.08 Å in the pure crystal. Harmonic force constants describe that poorly, so these values are rough.", "Left free, it lost some of the symmetry of r²SCAN's structure in the small supercell, but gained under 1 meV by that. The single k-point lacks that symmetry too and is the likely cause, so it was relaxed again with the symmetry held, and that is the structure used."], "on PBEsol": ["The guest is held so loosely that it would move by 0.47 Å (root mean square) along its softest direction at 300 K, against 0.09 Å in the pure crystal. Harmonic force constants describe that poorly, so these values are rough.", "Relaxed with one k-point, it left r²SCAN's structure. So it was relaxed again with 4 symmetric ones, from both structures. The lower result is used, or that from r²SCAN's if they lie within 3 meV. That structure lies within 0.01 Å of r²SCAN's."]}, "run_times": ["r²SCAN relaxation in VASP, 5 runs (65 to 217 atoms): 335 to 2,794 s each on 32 vCPUs (AMD EPYC, Intel Xeon).", "r²SCAN relaxation in VASP, 2 runs (65 atoms): 291 to 401 s each on 16 vCPUs (AMD EPYC).", "r²SCAN force constants in VASP (65 atoms): 1,135 s on 16 vCPUs (AMD EPYC).", "the change in the force constants, and the supercell's stability, 5 runs: 2 to 3 s each on 4 vCPUs (AMD EPYC).", "r²SCAN force constants in VASP, 2 runs (217 atoms): 1,065 to 1,301 s each on 32 vCPUs (AMD EPYC).", "the T-matrix, and the Boltzmann equation in phono3py, 3 runs: 288 to 459 s each on 16 vCPUs (AMD EPYC, Intel Xeon).", "the scattering's phase shifts, for any resonances, 3 runs: 66 to 74 s each on 16 vCPUs (AMD EPYC, Intel Xeon).", "HSE06 relaxation in VASP, 4 runs (65 atoms): 268 to 1,504 s each on 16 vCPUs (AMD EPYC).", "HSE06 force constants in VASP, 2 runs (65 atoms): 1,349 to 2,264 s each on 16 vCPUs (AMD EPYC, Intel Xeon).", "PBEsol relaxation in VASP, 4 runs (65 atoms): 37 to 332 s each on 16 vCPUs (AMD EPYC, Intel Xeon).", "PBEsol force constants in VASP, 2 runs (65 atoms): 199 to 620 s each on 16 vCPUs (AMD EPYC).", "PBEsol relaxation in VASP, 2 runs (65 atoms): 130 to 423 s each on 32 vCPUs (AMD EPYC, Intel Xeon)."]}